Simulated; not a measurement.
{"formula": "Cs3Y3PuO8", "space_group": "R-3m", "property": "relaxed structure and formation energy", "method": {"name": "r²SCAN", "program": "dft", "known_error": "On compounds of Pa to Cm in our tests, with or without rVV10, it missed over 50 measured formation enthalpies by 0.07 to 0.08 eV per atom and 147 volumes by 2.2% on average."}, "notes": ["A learned potential took the relaxation's first steps, and DFT finished it. No distortion of lower symmetry was looked for, except any that an order of spins or orbitals brings, so the crystal may be unstable against one.", "The values with spin–orbit coupling rest on a further run, with no atom moved and the spins started along c. All the others leave it out. With Pa to Cm we haven't tested the coupling's effect on the formation energy against measurement, and it can differ much between functionals and between programs.", "The hull is built from a list of measured and predicted phases of these elements, in the same method. Most of those were relaxed by a learned potential and then loosely by DFT, which in a few left the potential's cell as it was.", "In our tests the cohesive energies of 22 transition metals missed by 0.4 eV per atom on average, and a compound carries its elements' errors in proportion.", "In our tests the cohesive energies of Th to Cm missed by up to 1 eV per atom.", "The density takes Pu's mass number as 244.", "A label such as O1 counts that element's sites, in the structure's order.", "The formation energy is relative to bcc Cs, hcp Y (ferromagnetic in r²SCAN, unlike the real metal; the moments lower that metal by about 40 meV per Y atom), distorted δ-Pu (not its usual form, antiferromagnetic in r²SCAN, unlike the real metal) and O₂ molecules.", "Our list of phases has no other structure of this formula, so none was compared.", "A partly filled 5f shell has several states in r²SCAN, and a calculation can end in one that is up to 0.1 eV per atom above the lowest, with another gap and another ranking of the magnetic orders.", "The moments on plutonium are the spins alone, without the orbital moment, which opposes the spin and is usually as large or larger. The real moments on plutonium, and their order, may be quite different, or they may vanish.", "Plutonium has no stable isotope, so this crystal is radioactive.", "With spin–orbit coupling a gap in r²SCAN is usually too narrow, so it needn't be nearer the real one than the gap without.", "r²SCAN can choose the wrong magnetic order, or give one to a crystal that really has none."], "caution": "Some of these results are doubtful; see the notes after them.", "structure": {"cell": {"a": 7.014, "c": 20.826}, "sites": [["Cs", "9d", 0.5, 0, 0.5], ["Y", "9e", 0.5, 0, 0], ["Pu", "3a", 0, 0, 0], ["O", "6c", 0, 0, 0.2804], ["O", "18h", 0.1623, 0.8377, 0.0522]], "relaxed_in": "r²SCAN", "before_relaxation": {"source": "a calculated one from the Alexandria database", "space_group": "R-3m", "cell": {"a": 7.057, "c": 20.999}, "sites": [["Cs", "9d", 0.5, 0, 0.5], ["Y", "9e", 0.5, 0, 0], ["Pu", "3a", 0, 0, 0], ["O", "6c", 0, 0, 0.2804], ["O", "18h", 0.1611, 0.8389, 0.0523]]}}, "values": {"formation_energy_eV_per_atom": -3.018, "energy_above_hull_meV_per_atom": 13, "cohesive_energy_eV_per_atom": 5.71, "band_gap_eV": 1.2, "gap_is_direct": false, "least_direct_gap_eV": 1.23, "density_g_per_cm3": 5.82, "volume_Å3_per_atom": 19.72, "magnetic_order": "ferromagnetic", "kind_of_order_is_decided_in_this_method": false, "net_moment_μB_per_formula_unit": 4.0, "formation_energy_with_spin_orbit_eV_per_atom": -3.027, "band_gap_with_spin_orbit_eV": 0.88, "dimensions_of_bonding": 3, "is_polar": false, "nearest_neighbours_Å": {"Pu–O": 2.25, "Y–O": 2.31, "Cs–O": 3.11}, "neighbours": {"Cs": "6 O (4 at 3.11 and 2 at 3.12 Å)", "Y": "6 O (2 at 2.31 and 4 at 2.32 Å) [YO₆ octahedron, angles 78 to 102°]", "Pu": "6 O at 2.25 Å [PuO₆ octahedron, angles 81 to 99°]", "O1": "3 Y at 2.31 Å and 3 Cs at 3.12 Å", "O2": "1 Pu at 2.25 Å, 2 Y at 2.32 Å and 2 Cs at 3.11 Å"}, "shortest_distances_of_other_pairs_Å": {"Cs–Cs": 3.51, "Y–Y": 3.51, "Y–Pu": 3.51}, "lowest_mixture_of_other_formulas": [{"formula": "Cs2PuO3", "space_group": "Cmc2_1", "share_of_atoms": 0.4, "formation_energy_eV_per_atom": -2.426, "structure_is_by_analogy": true}, {"formula": "Y2O3", "space_group": "Ia-3", "share_of_atoms": 0.333, "formation_energy_eV_per_atom": -3.871, "structure_is_from": "the Materials Project"}, {"formula": "CsYO2", "space_group": "P6_3/mmc", "share_of_atoms": 0.267, "formation_energy_eV_per_atom": -2.89, "structure_is_from": "the Materials Project"}], "energy_above_that_mixture_meV_per_atom": 13}, "notes_on_the_results": {"notes": ["Through its 6 O, Y shares edges with 4 Y and 2 Pu. Through its 6 O, Pu shares edges with 6 Y. That count leaves out Cs.", "The magnetic order is undecided, since the lowest states are too close to rank with confidence.", "The gap depends on the order: in r²SCAN and on the same k-points, another state, with opposed spins and no net moment, has a gap that is 0.09 eV wider.", "The band gap is indirect, from Γ to the zone-boundary point k = (0, 0, 1.5). Both edges of the gap belong to the majority spin. The least direct gap within one spin lies at the zone-boundary point k = (0, 0, 1.5). r²SCAN puts the filled 5f levels of plutonium too high and the empty ones too low, so the real gap may be much wider than r²SCAN's, as it was by 1.5 to 2 eV in our tests of three dioxides. Here k is in the reciprocal axes of the conventional cell.", "A run with spin–orbit coupling can settle in several states, so it was started both afresh and from the saved density of a run without the coupling. The start from the density gives the values with the coupling, since it ended 49 meV per Pu atom below the fresh start, which had a gap of 1.31 eV. These starts can't rule out a still lower state. Each run that read the density was on the DFT code, and its time includes a repeat of the run that saved it."]}, "run_times": {"relaxation_and_ground_state": ["The learned potential PET-OMat, first guess at the structure, which DFT may not use (15 atoms): 11 s on 4 vCPUs (Intel Xeon).", "r²SCAN single point, 4 runs (spin-polarised): from 60 s (15 atoms, 50 k-points, light settings) to 92 s (15 atoms, 50 k-points) on 4 vCPUs (Intel Xeon), summing to 5.2 min.", "r²SCAN single point, 8 runs (spin-polarised): from 36 s to 4.0 min (both of those: 30 atoms, 100 k-points) on 16 vCPUs, summing to 11 min.", "r²SCAN relaxation, 2 runs (spin-polarised, 6 steps): 65 s (15 atoms, 50 k-points) and 2.9 min (30 atoms, 24 k-points) on 16 vCPUs (Intel Xeon).", "r²SCAN single point with band energies, 2 runs (15 atoms, 135 k-points, spin-polarised): 59 s (bands at 21 k-points) and 89 s (bands at 69 k-points) on 16 vCPUs (Intel Xeon).", "r²SCAN single point with band energies (15 atoms, 24 k-points, bands at 12 k-points, spin-polarised): 1.7 min on 4 vCPUs (Intel Xeon).", "r²SCAN+SOC single point with band energies, 2 runs (15 atoms, 24 k-points): 1.9 min (bands at 12 k-points) and 4.3 min (with a search for the band edges over many further k-points) on 16 vCPUs.", "r²SCAN+SOC single point with band energies, 2 runs (15 atoms, 24 k-points): 13 min (bands at 12 k-points) and 21 min (with a search for the band edges over many further k-points) on 4 vCPUs (Intel Xeon).", "Together these used 9.0 vCPU-hours."]}}